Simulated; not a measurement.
{"formula": "NH4Li2Be2F7", "space_group": "Pnma", "property": "Bader charges", "method": {"name": "r²SCAN, with Bader's analysis of the density", "program": "our DFT code", "known_error": "In our tests on over 100 crystals, our DFT code's and VASP's mean charges of an element differed by 0.01 e in the median, and by about 0.3 e at most, in perchlorates, where our DFT code's match a calculation with all the electrons."}, "notes": ["A Bader charge is not an oxidation state: in a salt it's usually smaller, and in an alloy it also counts how the atoms share the space.", "Our own script averages the atoms' charges, and gives any maximum of the density on a bond between two like atoms of a non-metal or metalloid to those atoms.", "The remaining notes are on the crystal's structure and ground state.", "The gap in r²SCAN is typically 20 to 30% too narrow, by our tests."], "structure": {"cell": {"a": 10.065, "b": 11.958, "c": 4.85}, "sites": [["Li", "8d", 0.1561, -0.0004, 0.1857], ["Be", "8d", 0.093, 0.1328, 0.6829], ["N", "4c", 0.3521, 0.25, 0.2377], ["H", "4c", 0.2506, 0.25, 0.2533], ["H", "4c", 0.3939, 0.25, 0.4303], ["H", "8d", 0.1165, 0.6814, 0.6302], ["F", "4c", 0.1487, 0.25, 0.7839], ["F", "8d", 0.0544, 0.6247, 0.2395], ["F", "8d", 0.1092, 0.1263, 0.3692], ["F", "8d", 0.1754, 0.0382, 0.8194]], "relaxed_in": "r²SCAN", "starting_structure": "a measured one from the Crystallography Open Database"}, "values": {"mean_charges_e": {"Li": 0.91, "Be": 1.78, "N": -1.13, "H": 0.51, "F": -0.9}, "mean_basin_volumes_Å3": {"Li": 2.9, "Be": 1.3, "N": 14.8, "H": 2.7, "F": 16.0}}, "ground_state": {"method": "r²SCAN", "program": "our DFT code", "energy_above_hull_meV_per_atom": 0, "magnetic_order": "none"}, "run_times": {"this_property": ["Our DFT code, r²SCAN single point with Bader charges (64 atoms, 72 k-points): 18 s on 16 vCPUs (AMD EPYC)."]}}